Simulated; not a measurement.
{"formula": "Nb12AuSn3", "space_group": "Pmmm", "property": "Mössbauer parameters", "of": {"nucleus": "119Sn"}, "method": {"name": "r²SCAN", "program": "dft", "known_error": "In our tests its isomer shifts missed 27 measured ones by 0.12 mm/s on average, and its splittings were typically a quarter off, and too large for tin(II)."}, "notes": ["The parameters are for atoms at rest. Velocities are for the γ ray of 23.87 keV. The splitting has the sign of eQVzz, for the excited level's tabulated quadrupole moment Q of −132 mb (Stone, IAEA, INDC(NDS)-0833, 2021). A site's number counts its element's sites in the structure's order.", "The hyperfine field rests on the calculated magnetic order, leaves out its orbital and dipolar parts, and isn't given as a value. At Sb in Pd₂MnSb it was 15% too large (Phys. Rev. C 13, OSTI 7362589).", "The isomer shift is against CaSnO₃ or SnO₂, from the density at the nucleus by a straight line that is fitted to the measured shifts of 27 sites. How well it ranks similar crystals hasn't been tested.", "Spin–orbit coupling is left out, which can move the gradients at and beside Au and Sn. In our tests it moved some heavy elements' by next to nothing, and Bi's in Bi₂Se₃ by over half.", "The gradients are those of the magnetic state, whose order, uneven filling of the orbitals or slight distortion can give a site a gradient or an asymmetry that the structure's symmetry forbids.", "Where the asymmetry is near 1, the signs and Vzz's axis say little."], "caution": "The crystal's structure or ground state is in some doubt; see the notes after the results.", "values": {"sites": {"Sn1": {"isomer_shift_mm_per_s": 1.39, "quadrupole_splitting_mm_per_s": 0.1, "Vzz_1e21_V_per_m2": -1.07, "asymmetry": 0.86, "Vzz_axis": "along a", "contact_hyperfine_field_T": null}, "Sn2": {"isomer_shift_mm_per_s": 1.42, "quadrupole_splitting_mm_per_s": 0.04, "Vzz_1e21_V_per_m2": -0.49, "asymmetry": 0.74, "Vzz_axis": "along a", "contact_hyperfine_field_T": null}}, "mean_isomer_shift_mm_per_s": 1.41}, "structure": {"cell": {"a": 5.264, "b": 5.293, "c": 10.573}, "sites": [["Nb", "2m", 0, 0.2554, 0], ["Nb", "2n", 0, 0.2445, 0.5], ["Nb", "2s", 0.5, 0, 0.1186], ["Nb", "2s", 0.5, 0, 0.3708], ["Nb", "4x", 0.2491, 0.5, 0.2469], ["Au", "1f", 0.5, 0.5, 0], ["Sn", "1h", 0.5, 0.5, 0.5], ["Sn", "2q", 0, 0, 0.2503]], "relaxed_in": "r²SCAN", "starting_structure": "a calculated one from the Alexandria database"}, "ground_state": {"method": "r²SCAN", "program": "dft", "energy_above_hull_meV_per_atom": 12, "magnetic_order": "ferromagnetic", "kind_of_order_is_decided_in_this_method": false}, "notes_on_the_results": {"notes": ["At Sn1 the calculation gives a contact hyperfine field of −0.4 T, counted as positive along the crystal's net spin moment.", "At Sn2, a coarser mesh of k-points changes the quadrupole splitting by 0.01 mm/s.", "At Sn2 the calculation gives a contact hyperfine field of −1.4 T, counted as positive along the crystal's net spin moment.", "By Löwdin's projections, Sn1's valence shell holds 1.19 s and 3.03 p electrons, of which the p orbital along the axis of Vzz holds 1.01 electrons, and the two across it 1.01 each on average; Sn2's valence shell holds 1.19 s and 2.98 p electrons, of which the p orbital along the axis of Vzz holds 1.00 electrons, and the two across it 0.99 each on average. These counts move charge from anions to cations, so they compare only between sites with like neighbours, and to about 0.03 electron. In our tests an imbalance of under 0.2 electron followed the gradient poorly. In a few test crystals an s electron was worth about +3.6 mm/s of shift, and a p electron −0.4.", "The remaining notes are on the crystal's structure and ground state.", "The magnetic order is undecided, since the lowest states are too close to rank with confidence. DFT often gives a metal weak moments that the real one lacks, so this one's may not be real."]}, "run_times": {"this_property": ["r²SCAN single point with electric field gradients, 2 runs (16 atoms, spin-polarised): 73 s (294 k-points) and 4.2 min (648 k-points) on 16 vCPUs (Intel Xeon).", "r²SCAN single point (16 atoms, 294 k-points, spin-polarised): 59 s on 16 vCPUs (AMD EPYC).", "Together these used 1.7 vCPU-hours."]}}